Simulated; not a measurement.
{"formula": "Ti4SiAsN2", "space_group": "P-6m2", "property": "electric field gradients and quadrupole couplings", "method": {"name": "r²SCAN", "program": "dft", "known_error": "In our tests on 74 crystals, 83 quadrupole couplings of various elements lay typically 10% from the measured ones, and within 25% four times in five, though small ones can be far off."}, "notes": ["The gradients are for atoms at rest. Vzz is the tensor's principal value of largest size. A coupling is the size of eQVzz/h, for the isotope's tabulated quadrupole moment Q (Stone, IAEA, INDC(NDS)-0833, 2021). A site's number counts its element's sites in the structure's order."], "caution": "Some of these results are doubtful; see the notes after them.", "structure": {"cell": {"a": 3.092, "c": 12.167}, "sites": [["Ti", "2g", 0, 0, 0.3468], ["Ti", "2h", "1/3", "2/3", 0.162], ["Si", "1a", 0, 0, 0], ["As", "1d", "1/3", "2/3", 0.5], ["N", "2i", "2/3", "1/3", 0.2547]], "relaxed_in": "r²SCAN", "starting_structure": "a calculated one from the Open Quantum Materials Database"}, "values": {"sites": {"Ti1": {"Vzz_1e21_V_per_m2": 0.24, "asymmetry": 0.0, "isotope": "49Ti", "quadrupole_coupling_size_MHz": 1.46, "highest_NQR_line_MHz": 0.312}, "Ti2": {"Vzz_1e21_V_per_m2": 0.24, "asymmetry": 0.0, "isotope": "49Ti", "quadrupole_coupling_size_MHz": 1.43, "highest_NQR_line_MHz": 0.307}, "Si": {"Vzz_1e21_V_per_m2": -7.73, "asymmetry": 0.0}, "As": {"Vzz_1e21_V_per_m2": -9.07, "asymmetry": 0.0, "Vzz_axis": "along c", "isotope": "75As", "quadrupole_coupling_size_MHz": 68.2, "highest_NQR_line_MHz": 34.1}, "N": {"Vzz_1e21_V_per_m2": -0.09, "asymmetry": 0.0, "isotope": "14N", "quadrupole_coupling_size_MHz": 0.045, "highest_NQR_line_MHz": 0.034}}}, "ground_state": {"method": "r²SCAN", "program": "dft", "energy_above_hull_meV_per_atom": 95, "magnetic_order": "none"}, "notes_on_the_results": {"notes": ["By Löwdin's projections, As's p orbital along the axis of Vzz holds 1.38 electrons, and the two across it 1.21 each on average. These counts move charge from anions to cations, so they compare only between sites with like neighbours, and to about 0.03 electron. In our tests an imbalance of under 0.2 electron followed the gradient poorly.", "At Ti1, Ti2, Si and N, a coarser mesh of k-points may change the gradient by up to a quarter, or by 0.04 × 10²¹ V/m² where it is small."]}, "run_times": {"this_property": ["r²SCAN single point with electric field gradients (8 atoms, 4,732 k-points): 13 s on 16 vCPUs (AMD EPYC).", "r²SCAN single point with electric field gradients (8 atoms, 2,646 k-points): 27 s on 4 vCPUs (AMD EPYC).", "r²SCAN single point (8 atoms, 1,024 k-points): 20 s on 4 vCPUs (AMD EPYC).", "Together these used 6.6 vCPU-minutes."]}}